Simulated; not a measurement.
{"formula": "BaAu2O4", "space_group": "I4_1/a", "property": "infrared spectrum", "method": {"name": "r²SCAN, from the harmonic vibrations at Γ and the Born charges", "program": "dft", "known_error": "In our tests of r²SCAN on 200 measured infrared and Raman lines of 41 crystals, half of the frequencies were within 1.6% and nine in ten within 7%, soft ones worst, but no intensity was compared with a measurement."}, "notes": ["By symmetry, the optical modes are 3Ag + 4Bg + 4Eg, seen in Raman spectra alone; 6Au + 6Eu, seen in infrared spectra alone; and 6Bu, seen in neither.", "The lines are at their harmonic, transverse frequencies. Stability away from Γ wasn't calculated. Only some are described one by one, mostly the strongest. Intensities are areas, averaged over directions and for a mole of the formula as it's written. A relative one has the largest as 100, and is null where symmetry forbids the line. Brackets give the direction of the field that is absorbed. Only the main shares of the kinetic energy are given. A line with no motion named may still stretch bonds.", "The values leave out spin–orbit coupling.", "The remaining notes are on the crystal's structure and ground state.", "In our tests on compounds of Rh, Ir, Pd, Pt or Au with oxygen or a halogen, the gap in r²SCAN was typically 30 to 50% narrower than HSE06's, which may itself be too wide."], "structure": {"origin_choice": 2, "cell": {"a": 6.473, "c": 10.268}, "sites": [["Ba", "4a", 0, 0.25, 0.125], ["Au", "8d", 0, 0, 0.5], ["O", "16f", 0.1488, 0.0153, 0.329]], "relaxed_in": "r²SCAN", "starting_structure": "a measured one from the Crystallography Open Database"}, "values": {"infrared_active_lines": 12, "strongest_line_cm-1": 606, "its_intensity_km_per_mol": 1143, "total_intensity_km_per_mol": 2941, "highest_polar_longitudinal_frequency_cm-1": 669, "lines": [{"frequency_cm-1": 88, "symmetry": "Au (∥ c)", "relative_intensity": 3, "raman_active": false, "kinetic_energy": "Au 51%, Ba 45%"}, {"frequency_cm-1": 101, "symmetry": "Eu (⊥ c)", "relative_intensity": 11, "raman_active": false, "kinetic_energy": "Ba 70%, Au 28%"}, {"frequency_cm-1": 310, "symmetry": "Eu (⊥ c)", "relative_intensity": 18, "raman_active": false, "kinetic_energy": "O 95%"}, {"frequency_cm-1": 318, "symmetry": "Au (∥ c)", "relative_intensity": 6, "raman_active": false, "kinetic_energy": "O 95%"}, {"frequency_cm-1": 540, "symmetry": "Eu (⊥ c)", "relative_intensity": 40, "raman_active": false, "kinetic_energy": "O 91%", "motion": "stretches Au–O"}, {"frequency_cm-1": 557, "symmetry": "Au (∥ c)", "relative_intensity": 4, "raman_active": false, "kinetic_energy": "O 88%", "motion": "stretches Au–O"}, {"frequency_cm-1": 606, "symmetry": "Au (∥ c)", "relative_intensity": 100, "raman_active": false, "kinetic_energy": "O 89%", "motion": "stretches Au–O"}, {"frequency_cm-1": 611, "symmetry": "Eu (⊥ c)", "relative_intensity": 74, "raman_active": false, "kinetic_energy": "O 91%", "motion": "stretches Au–O"}, {"frequency_cm-1": 625, "symmetry": "Bg", "relative_intensity": null, "raman_active": true, "kinetic_energy": "O 100%", "motion": "stretches Au–O"}], "all_absorbing_lines_cm-1": [88, 101, 112, 117, 143, 189, 310, 318, 540, 557, 606, 611], "their_relative_intensities": [3, 11, 1, 0, 0, 1, 18, 6, 40, 4, 100, 74]}, "ground_state": {"method": "r²SCAN", "program": "dft", "energy_above_hull_meV_per_atom": 0, "magnetic_order": "none"}, "notes_on_the_results": {"notes": ["The Born charges, as means over directions and each element's atoms, are 2.88 for Ba, 1.97 for Au and −1.70 for O."]}, "run_times": {"this_property": ["r²SCAN DFPT Γ-point phonons, permittivity and Born charges with their ground state (14 atoms, 75 k-points, 144-point k-mesh for the field's response in a reduced basis): 15 min on 16 vCPUs (AMD EPYC)."]}}